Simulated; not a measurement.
{"formula": "C8H11N5O3", "space_group": "P-1", "property": "electric field gradients and quadrupole couplings", "method": {"name": "r²SCAN+rVV10", "program": "dft", "known_error": "In our tests on 74 crystals, 83 quadrupole couplings of various elements lay typically 10% from the measured ones, and within 25% four times in five, though small ones can be far off."}, "notes": ["The gradients are for atoms at rest. Vzz is the tensor's principal value of largest size. A coupling is the size of eQVzz/h, for the isotope's tabulated quadrupole moment Q (Stone, IAEA, INDC(NDS)-0833, 2021). A site's number counts its element's sites in the structure's order.", "Our tests had no ²H, and no ¹⁴N in a molecule. Where water or a CH₃, NH₃ or NH₄ group turns, a measured coupling is an average, and can be far smaller.", "The remaining notes are on the crystal's structure and ground state.", "In a crystal of molecules, the gap in r²SCAN+rVV10 was typically 35 to 45% narrower than by G₀W₀ in our tests."], "caution": "Some of these results are doubtful; see the notes after them.", "values": {"sites": {"C1": {"Vzz_1e21_V_per_m2": 2.6, "asymmetry": 0.97}, "C2": {"Vzz_1e21_V_per_m2": 2.07, "asymmetry": 0.18}, "C3": {"Vzz_1e21_V_per_m2": 3.89, "asymmetry": 0.2}, "C4": {"Vzz_1e21_V_per_m2": -2.56, "asymmetry": 0.41}, "C5": {"Vzz_1e21_V_per_m2": -1.71, "asymmetry": 0.96}, "C6": {"Vzz_1e21_V_per_m2": -1.8, "asymmetry": 0.22}, "C7": {"Vzz_1e21_V_per_m2": 4.12, "asymmetry": 0.48}, "C8": {"Vzz_1e21_V_per_m2": 3.98, "asymmetry": 0.11}, "H1": {"Vzz_1e21_V_per_m2": 2.71, "asymmetry": 0.07, "isotope": "2H", "quadrupole_coupling_size_MHz": 0.187, "highest_NQR_line_MHz": 0.144}, "H2": {"Vzz_1e21_V_per_m2": 2.09, "asymmetry": 0.21, "isotope": "2H", "quadrupole_coupling_size_MHz": 0.144, "highest_NQR_line_MHz": 0.116}, "H3": {"Vzz_1e21_V_per_m2": 2.73, "asymmetry": 0.07, "isotope": "2H", "quadrupole_coupling_size_MHz": 0.188, "highest_NQR_line_MHz": 0.145}, "H4": {"Vzz_1e21_V_per_m2": 2.69, "asymmetry": 0.09, "isotope": "2H", "quadrupole_coupling_size_MHz": 0.186, "highest_NQR_line_MHz": 0.144}, "H5": {"Vzz_1e21_V_per_m2": 2.81, "asymmetry": 0.05, "isotope": "2H", "quadrupole_coupling_size_MHz": 0.194, "highest_NQR_line_MHz": 0.148}, "H6": {"Vzz_1e21_V_per_m2": 3.01, "asymmetry": 0.16, "isotope": "2H", "quadrupole_coupling_size_MHz": 0.208, "highest_NQR_line_MHz": 0.164}, "H7": {"Vzz_1e21_V_per_m2": 2.73, "asymmetry": 0.07, "isotope": "2H", "quadrupole_coupling_size_MHz": 0.188, "highest_NQR_line_MHz": 0.145}, "H8": {"Vzz_1e21_V_per_m2": 2.8, "asymmetry": 0.07, "isotope": "2H", "quadrupole_coupling_size_MHz": 0.194, "highest_NQR_line_MHz": 0.148}, "H9": {"Vzz_1e21_V_per_m2": 2.77, "asymmetry": 0.07, "isotope": "2H", "quadrupole_coupling_size_MHz": 0.191, "highest_NQR_line_MHz": 0.147}, "H10": {"Vzz_1e21_V_per_m2": 2.84, "asymmetry": 0.2, "isotope": "2H", "quadrupole_coupling_size_MHz": 0.196, "highest_NQR_line_MHz": 0.157}, "H11": {"Vzz_1e21_V_per_m2": 2.5, "asymmetry": 0.08, "isotope": "2H", "quadrupole_coupling_size_MHz": 0.173, "highest_NQR_line_MHz": 0.133}, "O1": {"Vzz_1e21_V_per_m2": -13.6, "asymmetry": 0.5, "isotope": "17O", "quadrupole_coupling_size_MHz": 8.41, "highest_NQR_line_MHz": 2.42}, "O2": {"Vzz_1e21_V_per_m2": -13.4, "asymmetry": 0.56, "isotope": "17O", "quadrupole_coupling_size_MHz": 8.3, "highest_NQR_line_MHz": 2.36}, "O3": {"Vzz_1e21_V_per_m2": -12.9, "asymmetry": 0.52, "isotope": "17O", "quadrupole_coupling_size_MHz": 8.01, "highest_NQR_line_MHz": 2.29}, "N1": {"Vzz_1e21_V_per_m2": 3.82, "asymmetry": 0.96, "Vzz_axis": "at 81° to the line to its nearest atom, an H", "isotope": "14N", "quadrupole_coupling_size_MHz": 1.89, "highest_NQR_line_MHz": 1.87}, "N2": {"Vzz_1e21_V_per_m2": -7.53, "asymmetry": 0.16, "Vzz_axis": "at 88° to its shortest bond (to C)", "isotope": "14N", "quadrupole_coupling_size_MHz": 3.72, "highest_NQR_line_MHz": 2.94}, "N3": {"Vzz_1e21_V_per_m2": -6.92, "asymmetry": 0.42, "Vzz_axis": "at 50° to its shortest bond (to C)", "isotope": "14N", "quadrupole_coupling_size_MHz": 3.42, "highest_NQR_line_MHz": 2.92}, "N4": {"Vzz_1e21_V_per_m2": -8.14, "asymmetry": 0.06, "Vzz_axis": "at 89° to its shortest bond (to C)", "isotope": "14N", "quadrupole_coupling_size_MHz": 4.02, "highest_NQR_line_MHz": 3.08}, "N5": {"Vzz_1e21_V_per_m2": -4.92, "asymmetry": 0.4, "Vzz_axis": "at 88° to the line to its nearest atom, an H", "isotope": "14N", "quadrupole_coupling_size_MHz": 2.43, "highest_NQR_line_MHz": 2.07}}}, "structure": {"cell": {"a": 8.049, "b": 8.311, "c": 8.656, "alpha": 72.54, "beta": 62.17, "gamma": 64.57}, "sites": [["C", "2i", 0.0394, 0.1838, 0.1714], ["C", "2i", 0.0534, 0.7184, 0.949], ["C", "2i", 0.0526, 0.1951, 0.4452], ["C", "2i", 0.1493, 0.6093, 0.1674], ["C", "2i", 0.1963, 0.5613, 0.6492], ["C", "2i", 0.2063, 0.555, 0.92], ["C", "2i", 0.4156, 0.8765, 0.7114], ["C", "2i", 0.436, 0.2998, 0.7539], ["H", "2i", 0.0511, 0.8437, 0.4262], ["H", "2i", 0.0949, 0.1441, 0.8174], ["H", "2i", 0.1023, 0.2923, 0.4572], ["H", "2i", 0.1566, 0.5956, 0.2926], ["H", "2i", 0.1804, 0.0773, 0.3964], ["H", "2i", 0.3348, 0.9173, 0.9617], ["H", "2i", 0.3901, 0.2073, 0.8718], ["H", "2i", 0.457, 0.2521, 0.64], ["H", "2i", 0.4252, 0.6907, 0.2639], ["H", "2i", 0.4533, 0.2727, 0.1138], ["H", "2i", 0.4691, 0.2167, 0.3852], ["O", "2i", 0.1782, 0.0383, 0.1549], ["O", "2i", 0.2516, 0.4947, 0.5169], ["O", "2i", 0.2794, 1.0043, 0.675], ["N", "2i", 0.0196, 0.7508, 0.1099], ["N", "2i", 0.0426, 0.7269, 0.6813], ["N", "2i", 0.2662, 0.4862, 0.0555], ["N", "2i", 0.2798, 0.4765, 0.7728], ["N", "2i", 0.4364, 0.8403, 0.8621]], "relaxed_in": "r²SCAN+rVV10", "starting_structure": "a measured one from the Crystallography Open Database"}, "ground_state": {"method": "r²SCAN+rVV10", "program": "dft", "energy_above_hull_meV_per_atom": 142, "magnetic_order": "none"}, "notes_on_the_results": {"notes": ["By Löwdin's projections, N2's p orbital along the axis of Vzz holds 1.54 electrons, and the two across it 1.19 each on average; N3's p orbital along the axis of Vzz holds 1.54 electrons, and the two across it 1.20 each on average; N4's p orbital along the axis of Vzz holds 1.55 electrons, and the two across it 1.19 each on average. These counts move charge from anions to cations, so they compare only between sites with like neighbours, and to about 0.03 electron. In our tests such counts followed large changes of a gradient, but not always those of about 10%.", "Where the asymmetry is near 1, Vzz's sign and axis say little."]}, "run_times": {"this_property": ["r²SCAN+rVV10 single point with electric field gradients (54 atoms, 120 k-points): 16 s on 16 vCPUs (AMD EPYC).", "r²SCAN+rVV10 single point (54 atoms, 120 k-points): 35 s on 16 vCPUs (AMD EPYC).", "Together these used 14 vCPU-minutes."]}}